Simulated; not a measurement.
{"formula": "Pd9Au2Sb", "space_group": "P4/mmm", "property": "Mössbauer parameters", "of": {"nucleus": "197Au"}, "method": {"name": "r²SCAN", "program": "dft", "known_error": "Those of linear gold(I) were 11 to 38% too small, and those of square-planar gold(III) up to 1.9 mm/s off, most of all where the measured one is near zero."}, "notes": ["Spin–orbit coupling is left out, which can move the gradients at and beside Au and Sb. In our tests it moved some heavy elements' by next to nothing, and Bi's in Bi₂Se₃ by over half."], "structure": {"cell": {"a": 4.04, "c": 11.568}, "sites": [["Pd", "1a", 0, 0, 0], ["Pd", "2e", 0, 0.5, 0.5], ["Pd", "2g", 0, 0, 0.3328], ["Pd", "4i", 0, 0.5, 0.1652], ["Au", "2h", 0.5, 0.5, 0.335], ["Sb", "1c", 0.5, 0.5, 0]], "relaxed_in": "r²SCAN", "starting_structure": "a calculated one from the Alexandria database"}, "values": {"sites": {"Au": {"isomer_shift_mm_per_s": null, "quadrupole_splitting_mm_per_s": 0.2, "Vzz_1e21_V_per_m2": 1.9, "asymmetry": 0, "Vzz_axis": "along c"}}}, "ground_state": {"method": "r²SCAN", "program": "dft", "energy_above_hull_meV_per_atom": 18, "magnetic_order": "none"}, "notes_on_the_results": {"notes": ["The parameters are for atoms at rest. Velocities are for the γ ray of 77.3 keV. The splitting has the sign of eQVzz, for the ground level's tabulated quadrupole moment Q of +547 mb (Stone, IAEA, INDC(NDS)-0833, 2021).", "At Au the isomer shift comes out as +1.08 mm/s.", "By Löwdin's projections in the DFT code, Au's d orbitals hold 9.70 electrons, and dxy + dx²−y² − (dxz + dyz)/2 − dz² is 0.00, with z along the axis of Vzz. These counts move charge from anions to cations, so they compare only between sites with like neighbours, and to about 0.03 electron. A positive imbalance makes Vzz more positive, but uneven p orbitals, which aren't counted, often outweigh it.", "The isomer shift is against a source in Pt, from the density at the nucleus by a straight line that is fitted to the measured shifts of 12 sites. It misses those by nearly a fifth of their range, so the shift isn't given as a value."]}, "run_times": {"this_property": ["r²SCAN single point with electric field gradients (12 atoms, 968 k-points): 42 s on 4 vCPUs (Intel Xeon).", "r²SCAN single point with electric field gradients on a coarser k-mesh as a check (12 atoms, 432 k-points): 21 s on 4 vCPUs (Intel Xeon).", "r²SCAN single point (12 atoms, 432 k-points): 27 s on 4 vCPUs (AMD EPYC).", "Together these used 6.0 vCPU-minutes."]}}